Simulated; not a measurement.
{"formula": "Sr4CeHfO8", "space_group": "P2/m", "property": "spin–orbit splittings at the band edges", "method": {"name": "r²SCAN with spin–orbit coupling", "program": "dft", "known_error": "In our tests on 11 semiconductors with no atom heavier than tellurium, r²SCAN's split-off energies were typically 5% under the measured ones (in Carrier and Wei, arXiv:cond-mat/0403409), while its gaps are usually too narrow, and its spin splittings have had only one test against measurement (Sakano et al., arXiv:1205.3005)."}, "notes": ["The bands, and so the gap, were made self-consistent with spin–orbit coupling, with no atom moved.", "The crystal has an inversion, which with time reversal keeps every level twofold, so no band's spins are split.", "Coordinates of k are in the reciprocal axes of the conventional cell.", "The remaining notes are on the crystal's structure and ground state.", "The gap in r²SCAN is typically 20 to 30% too narrow, by our tests."], "structure": {"cell": {"a": 6.088, "b": 3.475, "c": 10.329, "beta": 90.8}, "sites": [["Sr", "2m", 0.0668, 0, 0.3265], ["Sr", "2m", 0.4351, 0, 0.8138], ["Ce", "1b", 0, 0.5, 0], ["Hf", "1h", 0.5, 0.5, 0.5], ["O", "2m", 0.232, 0, 0.0443], ["O", "2m", 0.2917, 0, 0.545], ["O", "2n", 0.1365, 0.5, 0.803], ["O", "2n", 0.3634, 0.5, 0.3175]], "relaxed_in": "r²SCAN", "starting_structure": "a calculated one, made by putting other elements into a structure from the Materials Project or the Crystallography Open Database and relaxing it with the learned potential PET-OMat"}, "values": {"r²SCAN_gap_without_the_coupling_eV": 2.66, "r²SCAN_gap_with_the_coupling_eV": 2.6, "valence_top_at": "zone-boundary point k = (0.5, 0, −0.5)", "conduction_bottom_at": "zone-boundary point k = (0.5, 0, 0)", "valence_spin_splitting_meV": 0, "valence_spin_splitting_coefficient_α_eV_Å": 0, "conduction_spin_splitting_meV": 0, "conduction_spin_splitting_coefficient_α_eV_Å": 0}, "ground_state": {"method": "r²SCAN", "program": "dft", "energy_above_hull_meV_per_atom": 39, "magnetic_order": "none"}, "notes_on_the_results": {"notes": ["Without the coupling, neither edge is a threefold level that lies clear of the other bands, so no split-off energy is given."]}, "run_times": {"this_property": ["r²SCAN+SOC single point with band energies (14 atoms, 48 k-points, with a search for the band edges over many further k-points): 17 s on 16 vCPUs (Intel Xeon)."]}}